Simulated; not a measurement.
{"formula": "Zn5TeSe4", "space_group": "I-4m2", "property": "surface energy and band edges", "of": {"face": "(1 0 1)", "terminations": ["Zn, with Se at 0.20 Å, Zn at 0.78 Å, Se at 0.98 Å and Zn at 1.56 Å beneath it as cut", "Se, with Zn at 0.20 Å, Se at 0.78 Å, Zn at 0.98 Å and Te at 1.59 Å beneath it as cut"]}, "method": {"name": "r²SCAN on a slab", "program": "dft"}, "notes": ["The cut breaks 6.8 Zn–Se (2.47 Å) and 1.7 Zn–Te (2.60 Å) bonds per nm², for the two new faces together.", "The slab's two sides differ, so its energy and stress are their means, and any pair of numbers is in the order of the terminations.", "The slab is bare and stoichiometric. A learned potential (PET-OMat) chose its cut.", "The values leave out spin–orbit coupling.", "The remaining notes are on the crystal's structure and ground state.", "The gap in r²SCAN is typically 20 to 30% too narrow, by our tests.", "With spin–orbit coupling a gap in r²SCAN is usually too narrow, so it needn't be nearer the real one than the gap without."], "caution": "Some of these results are doubtful; see the notes after them.", "values": {"mean_surface_energy_J_per_m2": null, "ionisation_energy_eV": null, "electron_affinity_eV": null}, "structure": {"cell": {"a": 4.078, "c": 28.681}, "sites": [["Zn", "2a", 0, 0, 0], ["Zn", "4e", 0, 0, 0.1937], ["Zn", "4e", 0, 0, 0.4033], ["Te", "2c", 0, 0.5, 0.25], ["Se", "4f", 0, 0.5, 0.0483], ["Se", "4f", 0, 0.5, 0.6451]], "relaxed_in": "r²SCAN", "starting_structure": "a calculated one from the Materials Project", "slab": {"atoms": 50, "thickness_A": 20.2, "surface_cell": {"a": 4.08, "b": 14.63, "gamma": 98.0}}}, "ground_state": {"method": "r²SCAN", "program": "dft", "energy_above_hull_meV_per_atom": 15, "magnetic_order": "none"}, "notes_on_the_results": {"notes": ["As cut, the slab has an electric field inside, from a polar cut or from charge that passes between its sides, and it wasn't relaxed. Another termination of this face needn't have one. Such a field tilts a slab's levels, and makes its energy depend on its thickness. So its figures are unreliable, and none is given as a value."], "on_the_method": {"known_error": "None applies, since it gives no value."}}, "run_times": {"this_property": ["The learned potential PET-OMat, first guess at the structure, which DFT may not use (10 atoms): 7 s on 4 vCPUs (Intel Xeon).", "The learned potential PET-OMat, screening and relaxations of candidate slabs, 4 runs (at most 128 atoms): from 22 s (1 face) to 3.3 min (14 faces) on 16 vCPUs, summing to 5.3 min.", "r²SCAN relaxation in a fixed cell, 10 runs (cell with vacuum): from 9 s (20 atoms, 9 k-points, 3 steps) to 91 s (90 atoms, 3 k-points, 5 steps) on 16 vCPUs (AMD EPYC), summing to 6.1 min.", "r²SCAN single point, 17 runs: from 21 s (40 atoms, 16 k-points, cell with vacuum) to 4.0 min (50 atoms, 56 k-points, cell with vacuum) on 16 vCPUs (AMD EPYC), summing to 20 min.", "r²SCAN single point, 11 runs: from 12 s (10 atoms, 48 k-points) to 85 s (50 atoms, 3 k-points, cell with vacuum) on 4 vCPUs (AMD EPYC), summing to 5.8 min.", "r²SCAN single point with band energies, 5 runs (cell with vacuum): from 53 s (40 atoms, 16 k-points, bands at 28 k-points) to 3.5 min (90 atoms, 4 k-points, bands at 13 k-points) on 16 vCPUs (AMD EPYC), summing to 9.7 min.", "r²SCAN single point with band energies, 2 runs (10 atoms, bands at 1 k-point): 8 s (25 k-points) and 10 s (49 k-points) on 4 vCPUs (AMD EPYC).", "HSE06 single point (10 atoms, 49 k-points): 18 s on 16 vCPUs (AMD EPYC).", "HSE06 single point (60 atoms, 3 k-points, cell with vacuum): 87 min on 32 vCPUs (AMD EPYC).", "HSE06 single point, 4 runs (cell with vacuum): from 4.1 min (20 atoms, 9 k-points) to 35 min (50 atoms, 3 k-points) on 16 vCPUs (AMD EPYC), summing to 50 min.", "Together these used 71 vCPU-hours.", "These runs were for 7 cuts of its faces together."]}}